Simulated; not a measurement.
{"formula": "BP", "space_group": "P6_3mc", "property": "Seebeck coefficient against doping and temperature", "of": {"carriers": "holes"}, "method": {"name": "Boltzmann equation at a constant relaxation time, on r²SCAN's bands with spin–orbit coupling", "program": "The DFT code and BoltzTraP2 26.3.1"}, "notes": ["BoltzTraP2 interpolated the bands from 260 k-points that symmetry leaves distinct, and misses further points near the edges by about 1 meV.", "Each mass is that of one parabolic band with as many holes and the same conductivity or Seebeck coefficient.", "The values without an axis are for grains of all orientations side by side.", "While one sign of carrier conducts, the coefficient depends on how the relaxation time changes with energy, and not on its length. The second set of values has scattering in proportion to the density of states, which in doped crystals missed measurements by more, nearly always falling short, and sometimes had the wrong sign.", "The highest power factor is sought among the dopings of 10¹⁷ to 10²¹ per cm³ that give the coefficient the carriers' own sign, and leave the Fermi level within 0.5 eV of the gap.", "Doping only moves the Fermi level in the static crystal's bands, which is crude at 10²¹ per cm³. Phonon drag and polarons are left out, and whether the crystal can be so doped or so heated isn't calculated.", "The remaining notes are on the crystal's structure and ground state.", "A real form can lie above another if it is made at high pressure or temperature. DFT can also misrank two forms, as r²SCAN puts rutile above anatase, and hcp Co above bcc.", "The gap in r²SCAN is typically 20 to 30% too narrow, by our tests."], "caution": "Some of these results are doubtful; see the notes after them.", "structure": {"cell": {"a": 3.191, "c": 5.295}, "sites": [["B", "2b", "1/3", "2/3", 0], ["P", "2b", "1/3", "2/3", 0.3742]], "relaxed_in": "r²SCAN", "starting_structure": "a calculated one from the Materials Project"}, "values": {"net_doping_per_cm3": [1e+18, 1e+19, 1e+20, 1e+21], "seebeck_coefficient_microvolt_per_K": {"300 K": [435, 246, 90, null], "600 K": [533, 337, 156, 48], "900 K": [585, 391, 202, 71]}, "seebeck_coefficient_with_scattering_by_density_of_states_microvolt_per_K": {"300 K": [356, 181, 60, null], "600 K": [471, 278, 114, 16], "900 K": [528, 334, 153, 29]}, "seebeck_coefficient_by_axis_microvolt_per_K": {"a": {"300 K": [436, 247, 91, null], "600 K": [534, 338, 156, 43], "900 K": [586, 391, 202, 66]}, "c": {"300 K": [433, 243, 88, null], "600 K": [529, 333, 153, 59], "900 K": [583, 390, 203, 85]}}, "conductivity_over_relaxation_time_1e18_per_ohm_m_s": {"300 K": [0.064, 0.63, 6.3, null], "600 K": [0.063, 0.63, 6.3, 56], "900 K": [0.062, 0.62, 6.1, 56]}, "conductivity_over_relaxation_time_by_axis_1e18_per_ohm_m_s": {"a": {"300 K": [0.07, 0.7, 7.1, null], "600 K": [0.07, 0.7, 7.0, 62], "900 K": [0.07, 0.69, 6.9, 61]}, "c": {"300 K": [0.05, 0.5, 4.9, null], "600 K": [0.049, 0.49, 4.7, 45], "900 K": [0.048, 0.47, 4.7, 46]}}, "undoped_seebeck_coefficient_microvolt_per_K": {"600 K": -157, "900 K": -152}, "undoped_seebeck_coefficient_with_scattering_by_density_of_states_microvolt_per_K": {"600 K": -166, "900 K": -33}, "undoped_seebeck_coefficient_by_axis_microvolt_per_K": {"a": {"600 K": -3, "900 K": -96}, "c": {"600 K": -436, "900 K": -274}}, "undoped_conductivity_over_relaxation_time_1e18_per_ohm_m_s": {"600 K": 5e-05, "900 K": 0.0049}, "undoped_conductivity_over_relaxation_time_by_axis_1e18_per_ohm_m_s": {"a": {"600 K": 4.8e-05, "900 K": 0.0051}, "c": {"600 K": 5.3e-05, "900 K": 0.0047}}, "undoped_carriers_of_each_sign_per_cm3": {"600 K": 350000000000000.0, "900 K": 3.4e+16}, "fermi_level_below_the_valence_band_top_eV": {"300 K": [-0.06, 0.01, 0.12, null], "600 K": [-0.18, -0.05, 0.1, 0.5], "900 K": [-0.32, -0.14, 0.07, 0.48]}, "conductivity_mass_in_electron_masses": {"300 K": [0.44, 0.44, 0.44, null], "600 K": [0.45, 0.45, 0.45, 0.5], "900 K": [0.45, 0.45, 0.46, 0.51]}, "seebeck_mass_in_electron_masses": {"300 K": [0.64, 0.66, 0.69, null], "600 K": [0.68, 0.68, 0.69, 0.8], "900 K": [0.69, 0.7, 0.7, 0.81]}, "highest_power_factor_over_relaxation_time_1e10_W_per_m_K2_s": {"300 K": 5.4, "600 K": 15, "900 K": 29}, "doping_at_that_power_factor_per_cm3": {"300 K": 6e+19, "600 K": 2e+20, "900 K": 3e+20}, "seebeck_coefficient_at_that_power_factor_microvolt_per_K": {"300 K": 123, "600 K": 128, "900 K": 126}, "gap_of_these_bands_eV": 1.18}, "ground_state": {"method": "r²SCAN", "program": "dft", "energy_above_hull_meV_per_atom": 14, "magnetic_order": "none"}, "notes_on_the_results": {"notes": ["The bands have a gap of 1.18 eV, against a gap of 1.20 eV without spin–orbit coupling.", "Within 0.3 eV of their top, the valence bands have maxima at Γ (one valley) and at Γ (one valley, 0.03 eV lower).", "The undoped values hang on the gap, and the coefficient above all on the assumption that electrons and holes have the same relaxation time. At 600 and 900 K they hold only for a perfect crystal, since a real one's defects can outnumber so few carriers. At 600 K the coefficient can be tens of μV/K off, since the sums count no state over 18 kT from the Fermi level. At 300 K the gap is too wide for the sums to give them.", "A null Seebeck coefficient at one doping is where the Fermi level would lie over 0.5 eV beyond the gap, which wasn't calculated.", "The remaining notes are on the crystal's structure and ground state.", "The crystal lies 14 meV per atom above another structure of this formula, a measured one (COD 9008835) in space group F-43m."], "on_the_method": {"known_error": "In our only tests with gaps over 1 eV in r²SCAN, on three oxides and TiCoSb, whose gaps reach 2.2 eV, it fell short of all 14 measured coefficients, typically by a third."}}, "run_times": {"this_property": ["r²SCAN+SOC single point with band energies, 3 runs (4 atoms, 245 k-points): from 9 s (bands at 76 k-points) to 13 s (bands at 94 k-points) on 4 vCPUs, summing to 35 s.", "BoltzTraP2, band interpolation and Boltzmann transport (4 atoms, 10 bands, 260 irreducible k-points): 10 s on 4 vCPUs (AMD EPYC).", "BoltzTraP2, band interpolation and search for valleys (4 atoms, 10 bands, 260 irreducible k-points): 6 s on 4 vCPUs (AMD EPYC).", "Together these used 3.4 vCPU-minutes."]}}